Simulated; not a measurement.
{"formula": "C12H16Br2N2Na2O7S2", "space_group": "C2", "property": "refractive index and optical absorption", "method": {"name": "r²SCAN+rVV10 by independent particles, moved to HSE06's gap, without excitons, local fields, phonons or spin–orbit coupling", "program": "dft", "known_error": "In our tests on 54 crystals with direct gaps over 1.2 eV, it missed the refractive index measured below the gap by 3% on average, while Abbe numbers were about a quarter too high, and absorption near the edge was often only half the measured."}, "notes": ["Local fields would lower the index and the absorption most for light polarised perpendicular to its layers. In our tests on four layered semiconductors, that index less the one within the layers was 0.2 to 0.6 too high, so a large birefringence may be half the real one, and a small one many times too small or of the wrong sign.", "Coordinates of k are in the reciprocal axes of the conventional cell.", "The remaining notes are on the crystal's structure and ground state.", "The gap in r²SCAN+rVV10 is typically 20 to 30% too narrow, by our tests."], "structure": {"cell": {"a": 10.14, "b": 6.647, "c": 14.573, "beta": 106.31}, "sites": [["Na", "4c", 0.1326, 0.0007, 0.9574], ["C", "4c", 0.0638, 0.1669, 0.3117], ["C", "4c", 0.0651, 0.073, 0.3969], ["C", "4c", 0.1849, 0.1796, 0.2848], ["C", "4c", 0.1932, 0.5042, 0.5734], ["C", "4c", 0.1926, 0.6, 0.6583], ["C", "4c", 0.1867, -0.0088, 0.4545], ["O", "2a", 0, 0.7383, 0], ["O", "4c", 0.0951, 0.1418, 0.1002], ["O", "4c", 0.1907, 0.334, 0.9203], ["O", "4c", 0.1851, 0.8179, 0.8322], ["N", "4c", 0.0789, 0.4768, 0.1583], ["H", "4c", 0.0337, 0.6457, 0.054], ["H", "4c", 0.0311, 0.227, 0.7344], ["H", "4c", -0.0299, 0.0618, 0.4167], ["H", "4c", 0.0998, 0.4382, 0.5284], ["H", "4c", 0.0994, 0.6127, 0.6806], ["H", "4c", 0.103, 0.4017, 0.8897], ["H", "4c", 0.1889, 0.9157, 0.5208], ["H", "4c", 0.2431, 0.3435, 0.8743], ["S", "4c", 0.1746, 0.2839, 0.1709], ["Br", "4c", 0.1598, 0.6704, 0.2537]], "relaxed_in": "r²SCAN+rVV10", "starting_structure": "a measured one from the Crystallography Open Database"}, "values": {"refractive_index_at_long_wavelengths": 1.72, "electronic_permittivity": 2.97, "refractive_index_at_589_nm": 1.75, "refractive_index_at_589_nm_by_polarisation": {"along b": 1.71, "at 7° from a": 1.76, "nearly perpendicular to the ab plane": 1.79}, "birefringence_at_long_wavelengths": 0.072, "birefringence_at_589_nm": 0.08, "abbe_number": 31, "onset_of_direct_absorption_at_1_per_μm_eV": 4.61, "onset_above_band_gap_eV": 0.06, "onset_of_direct_absorption_at_10_per_μm_eV": 5.51, "direct_absorption_at_589_nm_per_μm": 0, "efficiency_of_an_ideal_solar_cell_0.5_μm_thick_by_direct_absorption_percent": 0.0}, "ground_state": {"method": "r²SCAN+rVV10", "program": "dft", "energy_above_hull_meV_per_atom": 292, "magnetic_order": "none"}, "notes_on_the_results": {"notes": ["Every transition is moved up by 1.05 eV, which makes the least direct gap 4.60 eV, as in HSE06. The band gap in HSE06 is 4.55 eV, and without phonons nothing is absorbed between the two.", "The transition across r²SCAN+rVV10's least direct gap, at a point near k = (1, 0.25, −0.5), is weak: its Kane energy 2|p|²/m is 0.03 eV, as a mean over polarisations. That is summed over the 2 transitions within about 0.03 eV of the lowest. The first transition at that point whose mean Kane energy is 1 eV or more lies 1.44 eV higher.", "Some polarisation reaches 1 per μm at 4.60 eV, and at 4.88 eV all of them do, a spread of 0.28 eV. The first polarisation lies at 8° from c and the last along a, 83° apart.", "Up to 12 eV, the mean ε₂, smoothed, has peaks of 4.9 at 6.3 eV and 2.0 at 8.2 eV.", "The onsets share the error of HSE06's gap. In our tests on crystals other than halides to which it gave 4 to 6 eV, HSE06 missed 14 measured band gaps by 0.4 eV on average, nearly always too narrow, and 28 edges of absorption by as much, either way.", "The remaining notes are on the crystal's structure and ground state.", "Its volume ends 8% smaller than in the measured structure from which it began. The calculation leaves out thermal and zero-point expansion."]}, "run_times": {"this_property": ["HSE06 single point with band energies (43 atoms, 15 k-points, bands at 7 k-points): 59 s on 16 vCPUs (AMD EPYC).", "r²SCAN+rVV10 single point with independent-particle optics, 2 runs (43 atoms, 36 k-points): 37 s (1 k-point for the optics, 68 empty bands) and 4.7 min (110 empty bands) on 16 vCPUs (AMD EPYC).", "Together these used 1.7 vCPU-hours."]}}